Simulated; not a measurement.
{"formula": "MnFe4Ga", "space_group": "P-1", "property": "Bader charges", "method": {"name": "r²SCAN, with Bader's analysis of the density", "program": "our DFT code", "known_error": "In our tests on over 100 crystals, our DFT code's and VASP's mean charges of an element differed by 0.01 e in the median, and by about 0.3 e at most, in perchlorates, where our DFT code's match a calculation with all the electrons."}, "notes": ["A Bader charge is not an oxidation state: in a salt it's usually smaller, and in an alloy it also counts how the atoms share the space.", "Our own script averages the atoms' charges, and gives any maximum of the density on a bond between two like atoms of a non-metal or metalloid to those atoms.", "Electrons between the atoms, as in an electride, count as an atom's unless the density has a maximum there.", "The remaining notes are on the crystal's structure and ground state.", "r²SCAN puts the magnetic metals Cr, Fe and Co too low in energy beside many of their compounds, so one that has been made can seem unstable, most of all where that element is among its competing phases.", "r²SCAN can give a metal moments that are too large, or that the real one lacks, and can choose the wrong order."], "structure": {"cell": {"a": 4.852, "b": 5.74, "c": 6.449, "alpha": 102.93, "beta": 110.39, "gamma": 106.95}, "sites": [["Mn", "2i", 0.2593, 0.2169, 0.0791], ["Fe", "2i", 0.2342, 0.3666, 0.7346], ["Fe", "2i", 0.2571, 0.6973, 0.0842], ["Fe", "2i", 0.2653, 0.5474, 0.4207], ["Fe", "2i", 0.261, 0.0355, 0.4119], ["Ga", "2i", 0.2276, 0.8672, 0.735]], "relaxed_in": "r²SCAN", "starting_structure": "a calculated one from the Alexandria database"}, "values": {"mean_charges_e": {"Mn": 0.3, "Fe": -0.02, "Ga": -0.21}, "mean_basin_volumes_Å3": {"Mn": 12.0, "Fe": 12.3, "Ga": 14.0}}, "ground_state": {"method": "r²SCAN", "program": "our DFT code", "energy_above_hull_meV_per_atom": 50, "magnetic_order": "ferromagnetic"}, "run_times": {"this_property": ["Our DFT code, r²SCAN single point with Bader charges (12 atoms, 640 k-points, spin-polarised): 2.5 min on 16 vCPUs (AMD EPYC)."]}}